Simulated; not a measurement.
{"material": "amorphous Zr₇₀Al₁₂Nb₁₀Si₈ oxide", "family": "optical oxide films and glasses", "design": {"base": "Zr", "second": "Nb", "second_percent": 10, "third": "Al", "third_percent": 12, "fourth": "Si", "fourth_percent": 8}, "nominal_atomic_percent": {"Al": 4.01, "Nb": 3.34, "O": 66.56, "Si": 2.68, "Zr": 23.41}, "method": "One cell of this glass, which learned potentials quenched from the melt and DFT then relaxed. One cell's values scatter about the glass's. Springs kept the hot anions from pairing. So fast a quench leaves more disorder than a real glass has, and the composition may really crystallise or unmix. VASP then calculated the cells in r²SCAN+rVV10 at one k-point, without spin. A cell counts as relaxed if no force is over 0.15 eV/Å. A learned potential proposes how the ions follow a strain or a field, and directions in which it slides are pinned. That can leave one cell's modulus a fifth too high. The moduli are Voigt's averages, an upper bound. Neighbours are counted within 1.32 times the cation's usual distance to its three nearest anions, and their means are over the cations. The mean bond length averages each kind of bond's median. The formation energy is from the elements' crystals and molecules, whose runs had their own cutoff and k-meshes, with no correction. The electrons' responses are plain r²SCAN's. The spectrum is of independent electrons on a finer mesh, with the empty bands raised by HSE06's shift. Tauc's line is fitted where α is 30,000 to 200,000 per cm, and no gap is given where it ends well below the cells' lowest transitions. The index is at 633 nm, from ε∞ in a finite field, with that spectrum's dispersion.", "check_against_measurements": {"summary": "Against measurements on dense films and bulk glasses of oxides and oxynitrides, this method's mean error, and its root-mean-square error in a change, were: density 1% low and 5% (45 cases); Young's modulus 18% low and 21% (29 cases); index 1% high and 3% (34 cases); dielectric constant κ 3% low and 37% (76 cases); Tauc gap 13% low and 23% (31 cases, and 1 with no value). Over amorphous materials of all sorts, they were 1% high and 2% for 50 bond lengths, and 1% high and 13% for 53 coordination numbers. No formation energy or thermal conductivity was compared.", "properties": {"density": {"bar": "met", "least_change_taken_as_resolved": "12%"}, "Young's modulus": {"bar": "missed, with an error in a change of 21% (23% among films), against a bar of 11% and 64% for predicting no change", "least_change_taken_as_resolved": "26%"}, "refractive index": {"bar": "missed, with an error in a change of 4.1% among films, against a bar of 3.5% and 19% for predicting no change", "least_change_taken_as_resolved": "7%"}, "dielectric constant κ": {"bar": "missed, with an error in a change of 37% (45% among films), against a bar of 15% and 90% for predicting no change", "least_change_taken_as_resolved": "57%"}, "Tauc gap": {"bar": "missed, with an error in a change of 23%, against a bar of 9% and 39% for predicting no change", "least_change_taken_as_resolved": "26%"}, "mean bond length": {"bar": "missed, with an error in a change of 2.7% among films, against a bar of 2% and 22% for predicting no change", "least_change_taken_as_resolved": "4%"}, "mean coordination number": {"bar": "missed, with an error in a change of 13% (15% among films), against a bar of 10% and 69% for predicting no change", "least_change_taken_as_resolved": "17%"}}}, "known_limit": "In the comparison with measurements, five of nine films with much La or Zr had a calculated κ of 1.6 to 1.8 times the measured one, though two of LaLuO₃ had a third too little. So a rise in κ that comes from adding either may not be real.", "atoms_in_the_cell": {"Al": 4, "Nb": 4, "O": 68, "Si": 2, "Zr": 24}, "density_g_per_cm3": 4.908, "youngs_modulus_gpa": 125.656, "mean_coordination": 5.853, "mean_bond_length_angstrom": 2.059, "formation_energy_ev_per_atom": -3.471, "static_dielectric_constant": 17.992, "refractive_index": 2.089, "tauc_gap_ev": 4.928, "bulk_modulus_gpa": 110.139, "shear_modulus_gpa": 47.966, "electronic_dielectric_constant": 4.218, "hse06_gap_between_levels_at_gamma_ev": 4.813, "failures": [], "structure_from_the_learned_potential": {"cubic_cell_side_angstrom": 10.899, "positions_angstrom": {"Al": [[10.868, 9.702, 0.995], [3.79, 3.313, 0.289], [6.923, 3.038, 10.24], [7.533, 5.945, 9.455]], "Nb": [[8.892, 2.638, 1.947], [3.985, 2.048, 7.637], [3.496, 8.173, 7.87], [6.394, 4.215, 7.15]], "O": [[3.175, 1.557, 0.388], [4.453, 4.003, 7.501], [10.407, 1.53, 2.447], [9.277, 5.834, 9.989], [7.398, 4.161, 9.051], [3.941, 7.004, 0.847], [3.388, 4.67, 10.059], [0.289, 6.69, 4.305], [9.998, 9.272, 5.623], [8.778, 3.732, 3.376], [7.321, 3.786, 0.954], [0.768, 1.471, 10.203], [1.958, 6.483, 2.404], [9.074, 7.263, 7.811], [9.913, 3.281, 0.361], [0.176, 5.499, 0.818], [3.753, 5.916, 4.171], [6.624, 9.932, 10.382], [3.364, 6.502, 7.241], [7.797, 1.241, 2.075], [9.243, 1.237, 8.212], [0.246, 4.128, 9.193], [5.207, 2.697, 10.252], [6.619, 6.032, 7.79], [3.189, 3.467, 4.391], [6.115, 2.559, 3.954], [2.052, 9.099, 8.858], [7.922, 9.802, 3.543], [4.042, 0.546, 8.863], [5.162, 8.839, 7.067], [4.468, 7.77, 9.35], [8.851, 6.974, 2.697], [2.171, 3.793, 1.136], [0.19, 2.455, 6.319], [0.594, 3.579, 4.044], [3.121, 9.11, 3.221], [5.331, 8.161, 4.417], [4.423, 0.259, 3.855], [0.772, 0.161, 5.053], [2.36, 2.836, 8.271], [8.75, 1.162, 4.976], [0.574, 7.698, 7.149], [2.143, 1.343, 2.887], [6.245, 5.728, 2.791], [1.488, 10.58, 0.916], [2.721, 9.306, 6.277], [7.656, 10.068, 7.715], [5.965, 2.054, 7.494], [7.293, 7.749, 9.505], [1.582, 4.901, 6.346], [6.405, 5.976, 0.075], [6.244, 10.884, 5.524], [10.28, 9.549, 8.757], [7.391, 1.386, 10.157], [4.808, 4.144, 1.597], [3.974, 9.935, 0.165], [5.344, 0.649, 1.693], [7.843, 7.61, 5.513], [7.937, 3.119, 6.518], [9.551, 5.151, 5.935], [6.105, 4.833, 5.468], [5.899, 8.303, 1.975], [1.291, 0.483, 7.965], [10.694, 9.203, 2.686], [3.346, 1.349, 6.095], [9.522, 10.531, 0.356], [0.116, 8.075, 0.331], [1.527, 6.407, 9.445]], "Si": [[10.323, 4.698, 10.501], [6.224, 4.983, 1.348]], "Zr": [[5.384, 0.585, 10.607], [4.031, 7.403, 2.83], [7.6, 0.996, 6.694], [2.248, 10.894, 9.847], [7.139, 8.099, 7.409], [2.401, 4.947, 8.181], [9.593, 3.38, 5.246], [8.542, 10.634, 9.602], [2.286, 5.857, 0.411], [3.409, 10.794, 2.082], [5.005, 4.19, 3.891], [9.878, 10.515, 4.079], [1.742, 2.003, 4.792], [10.771, 7.111, 2.298], [1.82, 5.219, 4.443], [9.872, 7.094, 5.903], [7.265, 7.897, 3.503], [5.701, 8.13, 10.86], [4.437, 9.714, 5.228], [1.148, 2.058, 1.215], [0.766, 9.776, 6.853], [10.667, 7.634, 9.099], [0.161, 2.164, 8.34], [6.432, 0.69, 3.521]]}}, "structure_relaxed_by_dft": {"cubic_cell_side_angstrom": 10.886, "positions_angstrom": {"Al": [[10.856, 9.686, 1.0], [3.787, 3.302, 0.303], [6.924, 3.043, 10.234], [7.511, 5.957, 9.443]], "Nb": [[8.882, 2.635, 1.947], [3.996, 2.023, 7.61], [3.456, 8.12, 7.878], [6.404, 4.209, 7.152]], "O": [[3.181, 1.549, 0.391], [4.456, 3.979, 7.487], [10.389, 1.52, 2.446], [9.257, 5.841, 9.965], [7.393, 4.168, 9.044], [3.932, 6.988, 0.857], [3.381, 4.64, 10.043], [0.277, 6.665, 4.3], [9.969, 9.272, 5.612], [8.772, 3.749, 3.368], [7.313, 3.798, 0.957], [0.782, 1.487, 10.183], [1.951, 6.45, 2.41], [9.068, 7.299, 7.799], [9.889, 3.284, 0.356], [0.186, 5.499, 0.788], [3.752, 5.908, 4.178], [6.624, 9.928, 10.387], [3.391, 6.468, 7.176], [7.772, 1.249, 2.064], [9.242, 1.235, 8.207], [0.248, 4.132, 9.172], [5.208, 2.703, 10.251], [6.623, 6.03, 7.776], [3.201, 3.456, 4.413], [6.104, 2.544, 3.97], [2.028, 9.072, 8.875], [7.911, 9.798, 3.53], [4.035, 0.546, 8.856], [5.128, 8.84, 7.106], [4.435, 7.689, 9.344], [8.835, 6.981, 2.694], [2.174, 3.784, 1.147], [0.189, 2.443, 6.299], [0.601, 3.562, 4.023], [3.064, 9.093, 3.191], [5.301, 8.173, 4.429], [4.425, 0.236, 3.844], [0.772, 0.158, 5.04], [2.363, 2.818, 8.209], [8.745, 1.166, 4.966], [0.588, 7.694, 7.125], [2.151, 1.333, 2.886], [6.248, 5.733, 2.797], [1.481, 10.575, 0.909], [2.706, 9.275, 6.286], [7.645, 10.061, 7.726], [5.972, 2.054, 7.504], [7.26, 7.757, 9.484], [1.556, 4.881, 6.332], [6.39, 5.987, 0.076], [6.236, 10.871, 5.538], [10.278, 9.548, 8.763], [7.395, 1.397, 10.149], [4.804, 4.144, 1.606], [3.981, 9.907, 0.156], [5.337, 0.655, 1.686], [7.823, 7.609, 5.499], [7.932, 3.113, 6.511], [9.509, 5.151, 5.953], [6.105, 4.841, 5.472], [5.868, 8.305, 1.98], [1.298, 0.481, 7.948], [10.686, 9.175, 2.683], [3.378, 1.277, 6.07], [9.494, 10.51, 0.392], [0.123, 8.067, 0.323], [1.578, 6.42, 9.393]], "Si": [[10.3, 4.695, 10.473], [6.217, 4.993, 1.349]], "Zr": [[5.384, 0.595, 10.593], [4.006, 7.407, 2.846], [7.604, 0.993, 6.692], [2.238, 10.877, 9.825], [7.116, 8.106, 7.397], [2.426, 4.931, 8.137], [9.582, 3.39, 5.232], [8.533, 10.622, 9.605], [2.301, 5.852, 0.393], [3.41, 10.773, 2.077], [5.011, 4.19, 3.902], [9.864, 10.512, 4.055], [1.755, 1.994, 4.792], [10.76, 7.088, 2.294], [1.821, 5.212, 4.422], [9.848, 7.09, 5.896], [7.237, 7.882, 3.499], [5.661, 8.144, 10.847], [4.426, 9.73, 5.273], [1.153, 2.055, 1.221], [0.755, 9.769, 6.825], [10.682, 7.636, 9.09], [0.167, 2.165, 8.319], [6.426, 0.672, 3.514]]}}, "run_times": ["melt and quench on the learned potential PET-MAD-S 1.6 (with VASP's single points, to correct its pressure), 6 runs (96 to 102 atoms): 6,523 to 7,378 s each on 4 vCPUs (AMD EPYC).", "r²SCAN+rVV10 relaxation in VASP, 6 runs (96 to 102 atoms): 404 to 1,354 s each on 16 vCPUs (AMD EPYC).", "r²SCAN response to a field in VASP, 4 runs (96 to 102 atoms): 1,403 to 3,490 s each on 16 vCPUs (AMD EPYC).", "r²SCAN+rVV10 force constants in VASP, 4 runs (96 to 102 atoms): 505 to 749 s each on 16 vCPUs (AMD EPYC).", "r²SCAN+rVV10 elastic constants in VASP, 6 runs (96 to 102 atoms): 767 to 1,900 s each on 16 vCPUs (AMD EPYC).", "HSE06 levels in VASP, 4 runs (96 to 102 atoms): 165 to 332 s each on 16 vCPUs (AMD EPYC, Intel Xeon).", "r²SCAN optical spectrum in VASP, 4 runs (96 to 102 atoms): 548 to 1,302 s each on 16 vCPUs (AMD EPYC, Intel Xeon)."]}